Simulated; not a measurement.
{"formula": "Sb4Se3S3", "space_group": "Pmc2_1", "property": "Seebeck coefficient against doping and temperature", "of": {"carriers": "electrons"}, "method": {"name": "Boltzmann equation at a constant relaxation time, on r²SCAN's bands with spin–orbit coupling and without rVV10", "program": "The DFT code and BoltzTraP2 26.3.1", "known_error": "In our only tests with gaps over 1 eV in r²SCAN, on three oxides and TiCoSb, whose gaps reach 2.2 eV, it fell short of all 14 measured coefficients, typically by a third. Our checks add no k-points between the lines that a note describes, so a value can occasionally be off by several times what they show, above all where many bands cross near an edge, as in a supercell."}, "notes": ["Each mass is that of one parabolic band with as many electrons and the same conductivity or Seebeck coefficient. Those are of the electrons alone, and count the undoped crystal's own among them.", "While one sign of carrier conducts, the coefficient depends on how the relaxation time changes with energy, and not on its length. The second set of values has scattering in proportion to the density of states, which in doped crystals missed measurements by more, nearly always falling short, and sometimes had the wrong sign.", "The highest power factor is sought among the dopings of 10¹⁷ to 10²¹ per cm³ that give the coefficient the carriers' own sign, and leave the Fermi level within 0.5 eV of the gap.", "Doping only moves the Fermi level in the static crystal's bands, which is crude at 10²¹ per cm³. Phonon drag and polarons are left out, and whether the crystal can be so doped or so heated isn't calculated.", "The remaining notes are on the crystal's structure and ground state.", "Without spin–orbit coupling, a narrow gap in r²SCAN+rVV10 of a compound of Sb, Te, Hg or Tl can be too wide as well as too narrow."], "caution": "Some of these results are doubtful; see the notes after them.", "structure": {"cell": {"a": 3.913, "b": 11.407, "c": 11.611}, "sites": [["Sb", "2a", 0, 0.0885, 0], ["Sb", "2a", 0, 0.2937, 0.3222], ["Sb", "2b", 0.5, 0.2098, 0.6225], ["Sb", "2b", 0.5, 0.4212, 0.9395], ["Se", "2a", 0, 0.049, 0.6869], ["Se", "2a", 0, 0.3815, 0.5285], ["Se", "2b", 0.5, 0.1233, 0.4152], ["S", "2a", 0, 0.3099, 0.8472], ["S", "2b", 0.5, 0.1968, 0.0932], ["S", "2b", 0.5, 0.4454, 0.2651]], "relaxed_in": "r²SCAN+rVV10", "starting_structure": "a calculated one from the Materials Project"}, "values": {"net_doping_per_cm3": [1e+18, 1e+19, 1e+20, 1e+21], "seebeck_coefficient_microvolt_per_K": {"300 K": [-509, -314, -137, -13], "600 K": [-587, -389, -195, -35], "900 K": [-595, -428, -231, -62]}, "seebeck_coefficient_with_scattering_by_density_of_states_microvolt_per_K": {"300 K": [-435, -246, -106, -2], "600 K": [-542, -346, -161, -3], "900 K": [-575, -390, -196, -15]}, "seebeck_coefficient_by_axis_microvolt_per_K": {"a": {"300 K": [-509, -314, -136, -13], "600 K": [-588, -390, -196, -29], "900 K": [-605, -427, -230, -50]}, "b": {"300 K": [-513, -321, -144, -9], "600 K": [-584, -386, -188, -49], "900 K": [-547, -422, -226, -90]}, "c": {"300 K": [-466, -272, -107, null], "600 K": [-583, -387, -209, null], "900 K": [-587, -483, -300, null]}}, "conductivity_over_relaxation_time_1e18_per_ohm_m_s": {"300 K": [0.063, 0.63, 6.0, 34], "600 K": [0.057, 0.56, 5.4, 32], "900 K": [0.053, 0.49, 4.7, 30]}, "conductivity_over_relaxation_time_by_axis_1e18_per_ohm_m_s": {"a": {"300 K": [0.16, 1.5, 15, 88], "600 K": [0.14, 1.4, 13, 82], "900 K": [0.13, 1.2, 12, 73]}, "b": {"300 K": [0.03, 0.3, 3.0, 11], "600 K": [0.028, 0.28, 2.7, 12], "900 K": [0.026, 0.23, 2.2, 13]}, "c": {"300 K": [0.0045, 0.043, 0.31, 2.5], "600 K": [0.0032, 0.031, 0.29, null], "900 K": [0.0035, 0.031, 0.3, null]}}, "undoped_seebeck_coefficient_microvolt_per_K": {"600 K": -536, "900 K": -376}, "undoped_seebeck_coefficient_with_scattering_by_density_of_states_microvolt_per_K": {"600 K": -834, "900 K": -580}, "undoped_seebeck_coefficient_by_axis_microvolt_per_K": {"a": {"600 K": -741, "900 K": -501}, "b": {"600 K": 3, "900 K": -25}, "c": {"600 K": 124, "900 K": null}}, "undoped_conductivity_over_relaxation_time_1e18_per_ohm_m_s": {"600 K": 0.00028, "900 K": 0.016}, "undoped_conductivity_over_relaxation_time_by_axis_1e18_per_ohm_m_s": {"a": {"600 K": 0.0006, "900 K": 0.036}, "b": {"600 K": 0.0002, "900 K": 0.011}, "c": {"600 K": 2.5e-05, "900 K": 0.0016}}, "undoped_carriers_of_each_sign_per_cm3": {"600 K": 3700000000000000.0, "900 K": 2.5e+17}, "fermi_level_above_the_conduction_band_bottom_eV": {"300 K": [-0.08, -0.02, 0.06, 0.31], "600 K": [-0.23, -0.1, 0.03, 0.3], "900 K": [-0.39, -0.21, -0.02, 0.28]}, "conductivity_mass_in_electron_masses": {"300 K": [0.45, 0.45, 0.47, 0.83], "600 K": [0.5, 0.5, 0.52, 0.87], "900 K": [0.57, 0.57, 0.6, 0.93]}, "seebeck_mass_in_electron_masses": {"300 K": [1.1, 1.1, 1.2, 0.45], "600 K": [1.0, 1.0, 0.99, 0.58], "900 K": [0.93, 0.93, 0.9, 0.7]}, "highest_power_factor_over_relaxation_time_1e10_W_per_m_K2_s": {"300 K": 11, "600 K": 21, "900 K": 27}, "doping_at_that_power_factor_per_cm3": {"300 K": 8e+19, "600 K": 1e+20, "900 K": 2e+20}, "seebeck_coefficient_at_that_power_factor_microvolt_per_K": {"300 K": -151, "600 K": -176, "900 K": -180}, "gap_of_these_bands_eV": 1.1}, "ground_state": {"method": "r²SCAN+rVV10", "program": "dft", "energy_above_hull_meV_per_atom": 7, "magnetic_order": "none"}, "notes_on_the_results": {"notes": ["The undoped crystal's own electrons and holes change the coefficient by 10 μV/K or more up to 10¹⁸ per cm³ at 900 K, and the second set's often at heavier doping and lower temperature too. Those values hang on the gap, and on giving electrons and holes the same relaxation time. r²SCAN usually makes a gap too narrow. HSE06 gives these bands a gap of 1.40 eV.", "The bands have a gap of 1.10 eV, against a gap of 1.18 eV without spin–orbit coupling.", "Within 0.3 eV of their bottom, the conduction bands have minima at the zone-boundary point k = (0, 0.5, 0) (one valley) and at the zone-boundary point k = (0, 0.5, 0) (one valley, 0.06 eV higher). Here k is in the reciprocal axes of the conventional cell. Valleys with a barrier of under 15 meV between them count as one. Where two bands cross, the interpolation can make the crossing look like a valley.", "The sums count the calculated bands' states within 1.2 eV of the band edges, with BoltzTraP2's limit on the Fermi function's argument (fd._FD_XMAX) set to 60. For the second set, our script finds the mean squared velocity at each energy in bins of 0.005 meV, on up to eight randomly shifted k-meshes.", "BoltzTraP2 interpolated the bands from 277 k-points that symmetry leaves distinct, and misses further points near the edges by about 2 meV. The crystal's lattice planes lie up to 11.6 Å apart, so each k-point near a band edge was put on a line of 12 across the zone, at right angles to those planes. As a check, the sums were repeated with lines of half as many, and with a Fourier series that is smoother from one line to the next, each time with other random shifts. That changes the given tables of Seebeck coefficients and conductivities by 5% or less, with a coefficient's size taken as at least 86 μV/K and at most 500. Any that it changes by over 5%, or doesn't give, is null, as is an axis's coefficient wherever its conductivity is. So is any mass or power factor that rests on one, or itself changes by over 10%, or whose best doping isn't settled.", "The undoped values hang on the gap, and the coefficient above all on the assumption that electrons and holes have the same relaxation time. At 600 K they hold only for a perfect crystal, since a real one's defects can outnumber so few carriers. At 300 K so few carriers cross the gap that they aren't given.", "The values without an axis are for grains of all orientations side by side. It can conduct under 5% as well along c as it does at best, so the coefficient there is of little use, and a few carriers of the other sign can set it."]}, "run_times": {"this_property": ["r²SCAN single point, 2 runs (20 atoms): 11 s (20 k-points) and 1.7 min (90 k-points) on 4 vCPUs.", "r²SCAN single point with band energies, 2 runs (20 atoms, 20 k-points): 28 s (bands at 51 k-points) and 37 s (bands at 60 k-points) on 16 vCPUs.", "r²SCAN single point with band energies (20 atoms, 20 k-points, bands at 13 k-points): 23 s on 4 vCPUs (AMD EPYC 9R45).", "r²SCAN+SOC single point with band energies, 4 runs (20 atoms, 20 k-points): from 61 s (bands at 24 k-points) to 8.6 min (bands at 120 k-points) on 16 vCPUs, summing to 15 min.", "BoltzTraP2, band interpolation and Boltzmann transport, 3 runs (20 atoms, 40 bands): from 16 s to 22 s (both of those: 277 irreducible k-points) on 4 vCPUs (AMD EPYC), summing to 57 s.", "BoltzTraP2, band interpolation and search for valleys (20 atoms, 40 bands, 163 irreducible k-points): 4 s on 4 vCPUs (AMD EPYC).", "Together these used 4.5 vCPU-hours."]}}